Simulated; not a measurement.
{"formula": "Sr2GaSbO6", "space_group": "I4/m", "property": "point defect", "of": {"defect": "Sb vacancy"}, "method": {"name": "DD-RSH-CAM supercell at one k-point, with the atoms held where r²SCAN left them after a search in PBEsol, and corrected for its size", "program": "VASP 6.6.1, with our DFT code for the band gap and the permittivities, and pydefect 0.10.1 for the correction", "known_error": "This sort of defect wasn't checked systematically, but donors' levels deeper than 0.1 eV were 0.4 eV from measured ones on average, and anion vacancies' 0.2 eV."}, "notes": ["Charges from +3 to −5 were calculated, in a supercell of 60 atoms whose images lie 9.6 Å apart. There, at one mean-value k-point, away from Γ, VASP relaxed 81 defect structures with PBEsol, and then, with r²SCAN, the best at each charge that the defect held. A relaxation stops, often at its first step in the second functional, once it is predicted to gain under 4 meV more in the first or 8 meV in the second, and that gain is counted. One that runs out of steps may have up to 50 meV left. The size correction (after Kumagai and Oba) uses a static permittivity of 17.3 to 17.6 by axis.", "Only the nearest neighbours are listed, so longer bonds may be left out.", "In our tests on nine oxides of Zn, Cd or main-group metals, DD-RSH-CAM's gap was always wider than the measured one, by 0.7 eV on average. So this gap may be too wide, and levels may lie nearer one edge or both than is given.", "The remaining notes are on the crystal's structure and ground state.", "The gap in r²SCAN is typically 20 to 30% too narrow, by our tests."], "caution": "Some of these results are doubtful; see the notes after them.", "values": {"host_band_gap_eV": 4.62, "stable_charges": null, "transition_levels": [{"charges": "+3/+2", "above_valence_band_eV": null, "below_conduction_band_eV": null}, {"charges": "+2/-1", "above_valence_band_eV": null, "below_conduction_band_eV": null}, {"charges": "-1/-2", "above_valence_band_eV": null, "below_conduction_band_eV": null}, {"charges": "-2/-4", "above_valence_band_eV": null, "below_conduction_band_eV": null}, {"charges": "-4/-5", "above_valence_band_eV": 3.36, "below_conduction_band_eV": 1.26}]}, "structure": {"cell": {"a": 5.535, "c": 7.961}, "sites": [["Sr", "4d", 0, 0.5, 0.25], ["Ga", "2a", 0, 0, 0], ["Sb", "2b", 0, 0, 0.5], ["O", "4e", 0, 0, 0.2513], ["O", "8h", 0.2151, 0.2847, 0]], "relaxed_in": "r²SCAN", "starting_structure": "a calculated one from the Materials Project"}, "ground_state": {"method": "r²SCAN", "program": "our DFT code", "energy_above_hull_meV_per_atom": 0, "magnetic_order": "none"}, "notes_on_the_results": {"notes": ["VASP then ran DD-RSH-CAM on nine of the defect's structures and on the perfect cell, with the atoms held. Those are the states that were stable in r²SCAN or might become so, and the hybrid hasn't tested any other charge. The valence-band top is the perfect cell's highest level, moved by r²SCAN's step from its k-point to the true top, and the gap of 4.6 eV is DD-RSH-CAM's by our DFT code. These values leave out spin–orbit coupling, which hardly changes the ground state's gap. DD-RSH-CAM's share of exact exchange falls from 100% at short range to 25% at long range, which is the inverse of the crystal's electronic permittivity, and is half way between at 0.3 Å.", "The study in r²SCAN has these doubts. The closed shell at a charge of +1 came out unstable beside a stable open one, from whose structure it wasn't started. So a lower form or spin of it may have been missed, and its energy and levels aren't settled. That charge may be the lowest in mid-gap, so the energy there isn't settled. With the Fermi level at the conduction-band bottom, Ga on Sb's site and a distant vacancy of Ga together cost 2.5 eV less, so there this vacancy may turn into such a pair. By this method a hole also traps itself in the perfect crystal, by 0.35 eV, so no more than the rest of its depth binds it to the defect. Whether a charge more positive than −3 is stable isn't known, since that turns on an energy that this method can't give. The hybrid ran only on its structures, so a level beside a charge of +1 isn't settled here either.", "As the Fermi level rises through the gap, the defect's charge seems to go from +3 to +2, then −1, then −2, then −4, then −5. (+3/+2) isn't settled, and came out 2.28 eV above the valence-band top and 2.34 eV below the conduction-band bottom. (+2/−1) isn't settled, and came out 2.63 eV above the valence-band top and 1.99 eV below the conduction-band bottom. It takes more than one electron at once (negative U), and there the charge +1 lies 0.01 eV higher and 0 lies 0.26 eV higher. (−1/−2) isn't settled, and came out 3.01 eV above the valence-band top and 1.61 eV below the conduction-band bottom. (−2/−4) isn't settled: at a charge of −3, a further hole may well be held like the one before it, but this method can't show by how much. Whatever that state's energy, the charges −2 and −4 cross 3.07 eV above the valence-band top and 1.55 eV below the conduction-band bottom. The charge of −2 may not be stable at all, since the state at a charge of −3 may lie lower. (−4/−5) lies 3.36 eV above the valence-band top and 1.26 eV below the conduction-band bottom.", "Counting from the valence-band top, the study from r²SCAN's energies, in HSE06's gap of 3.2 eV, has (+3/+2) at 1.31 eV; (+2/0) at 1.55 eV; (0/−1) at 1.80 eV; (−1/−4) unsettled at 2.12 eV; (−4/−5) at 2.35 eV. That puts (+3/+2) 1.92 eV, (+2/0) 1.68 eV, (0/−1) 1.44 eV and (−4/−5) 0.89 eV below HSE06's conduction-band bottom. That study's energy at a charge of −4 isn't plain r²SCAN's, whose self-interaction tends to spread a carrier. The trapped hole's energy is taken from its orbital, as calculated in the same structure without that carrier. Not all of that study's levels are settled.", "At a charge of −5, its 6 nearest O (at first 1.98 Å away) move about 0.2 Å outwards. At a charge of −4, with one unpaired electron and 81% of the atoms' spin on one O, its 6 nearest O (at first 1.98 Å away) move about 0.2 Å outwards. At a charge of −2, with one unpaired electron and 65% of the atoms' spin on one O, one O atom nearby moves 1.4 Å, and then has 1 O at 1.38 Å. At a charge of −1, one O atom nearby moves 1.5 Å, and then has 2 O at 1.44 to 1.50 Å. At a charge of +2, with one unpaired electron and 63% of the atoms' spin on one O, one O atom nearby moves 1.6 Å, and then has 2 O at 1.44 Å, while one other O atom moves 1.3 Å, and 5 atoms have between them formed 3 O–O bonds of 1.37 to 1.44 Å.", "At a charge of 0, DD-RSH-CAM leaves a force of 2.7 eV/Å, net of any in the perfect cell, on an atom of a localised state that misses being stable by 0.26 eV, so that state might gain up to some tenths of an eV by relaxing. With self-interaction taken out, the study in r²SCAN traps a hole 2.35 eV from the valence-band top, at a charge of −4. Methods can differ by half an eV or more on such a carrier, even on one structure.", "At a charge of −3 or above, the vacancy's holes can bond the anions around it in many ways. So further starting structures brought those anions together, or moved one towards the empty site. The most promising new structures, if any, were also relaxed in r²SCAN, and count where it finds them clearly lower. A still lower one isn't ruled out. At a charge of −5 the correction for the cell's size is 5.3 eV. It takes the charge as a point, and hasn't been tested here at so high a charge, so what rests on that state is less sure than usual."]}, "run_times": {"this_property": ["Our DFT code, r²SCAN DFPT permittivity and Born charges with their ground state (10 atoms, 5×5×5 k-mesh, further k-points of its own for the field's response): 16 s on 4 vCPUs (AMD EPYC 9R45).", "Our DFT code, RPA@r²SCAN dielectric matrix at one q-point with its ground state (10 atoms, 4 k-points, 1,095 empty bands, 150 eV screening cutoff): 8 s on 16 vCPUs (AMD EPYC).", "Our DFT code, DD-RSH-CAM single point (10 atoms, 4×4×4 k-mesh): 34 s on 16 vCPUs (Intel Xeon).", "Our DFT code, DD-RSH-CAM's screened stand-in single point with band energies (10 atoms, 4×4×4 k-mesh, bands at 2 k-points): 34 s on 16 vCPUs (AMD EPYC).", "Our DFT code, HSE06 single point with band energies (10 atoms, 4×4×4 k-mesh, bands at 2 k-points): 12 s on 16 vCPUs (AMD EPYC).", "Our DFT code, r²SCAN single point with band energies (10 atoms, 6×6×6 k-mesh, bands at 4 k-points): 12 s on 4 vCPUs (Intel Xeon Platinum 8259CL).", "Our DFT code, r²SCAN DFPT Γ-point phonons, permittivity and Born charges with their ground state (10 atoms, 5×5×5 k-mesh, further k-points of its own for the field's response): 45 s on 4 vCPUs (AMD EPYC 9R45).", "pydefect, finite-size charge corrections, 108 runs: 2 to 3 s each on 4 vCPUs, summing to 3.8 min.", "Its runs, timed or not, include those on the perfect crystal, and the semilocal search for the defect's structures."]}}